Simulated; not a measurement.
{"formula": "TlFeO3", "space_group": "Pnma", "property": "band gap and magnetic moments under pressure", "method": {"name": "r²SCAN+U (U = 2.5 eV on Fe), from cells of slightly less and more volume with the shape and atoms relaxed, at 0 K", "program": "dft", "known_error": "In our tests of r²SCAN on nine mostly stiff crystals without moments, the gap's dE/d ln V was on average 1.0 eV from the measured one and its dE/dP 7 meV per GPa, though a soft crystal's error per GPa can be many times that, and those tests say nothing of a magnet's slopes."}, "notes": ["The slopes leave out spin–orbit coupling, which can change them.", "The remaining notes are on the crystal's structure and ground state.", "In our tests on oxides, the gap in r²SCAN with a U missed measured ones by 0.5 eV on average, and was about as often too wide as too narrow.", "r²SCAN+U can choose the wrong magnetic order, or give one to a crystal that really has none."], "values": {"gap_slope_with_pressure_meV_per_GPa": 8.9, "gap_slope_with_log_volume_eV": -1.61, "least_direct_gap_slope_with_log_volume_eV": -1.43, "log_moment_slope_with_log_volume": 0.09, "hydrostatic_bulk_modulus_GPa": 180}, "structure": {"cell": {"a": 5.479, "b": 7.826, "c": 5.338}, "sites": [["Tl", "4c", 0.0504, 0.25, 0.4832], ["Fe", "4a", 0, 0, 0], ["O", "4c", 0.4467, 0.25, 0.6125], ["O", "8d", 0.1986, 0.5608, 0.6955]], "relaxed_in": "r²SCAN+U (U = 2.5 eV on Fe)", "starting_structure": "a measured one from the Crystallography Open Database"}, "ground_state": {"method": "r²SCAN+U", "program": "dft", "energy_above_hull_meV_per_atom": 30, "band_gap_eV": 0.73, "band_gap_with_spin_orbit_eV": 0.74, "magnetic_order": "antiferromagnetic"}, "notes_on_the_results": {"notes": ["With 2% less and more volume (steps of 0.02 in ln V), and the shape and atoms relaxed, in the same magnetic order, the pressure changes by +3.77 and −3.42 GPa, which is a bulk modulus of 180 GPa. Each 1% of volume changes a by 0.26%, b by 0.47% and c by 0.27%.", "The r²SCAN+U gap changes by +31 meV when squeezed and by −33 meV when stretched, so dE/d ln V is −1.61 eV and dE/dP is 8.9 meV per GPa.", "The least direct gap changes by +27 meV when squeezed and by −30 meV when stretched, so its dE/d ln V is −1.43 eV and its dE/dP is 7.9 meV per GPa.", "The integral of the spin density's size, which is 0.89 μB per atom, changes by −0.18% when squeezed and by +0.17% when stretched, so d ln m/d ln V is 0.09."]}, "run_times": {"this_property": ["r²SCAN+U relaxation in a fixed cell, 6 runs (20 atoms, 180 k-points, spin-polarised): from 25 s (2 steps) to 38 s (4 steps) on 16 vCPUs (AMD EPYC), summing to 3.1 min.", "r²SCAN+U single point with band energies, 3 runs (20 atoms, 180 k-points, bands at 75 k-points, spin-polarised): 22 to 24 s each on 16 vCPUs (AMD EPYC), summing to 70 s.", "Together these used 69 vCPU-minutes."]}}